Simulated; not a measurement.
{"formula": "TiWAs4", "space_group": "Cm", "property": "relaxed structure and formation energy", "method": {"name": "r²SCAN", "program": "dft", "known_error": "On compounds other than oxides and halides in our tests, it missed measured formation enthalpies by 0.06 eV per atom and volumes by 1.6% on average. Its competing phases and elements may have used any of our builds. Put on one zero, their energies agreed within 0.13 meV per atom in nine of ten, but about one magnetic run in fifty ended in another state."}, "notes": ["A learned potential took the relaxation's first steps, and DFT finished it. No distortion of lower symmetry was looked for, except any that an order of spins or orbitals brings, so the crystal may be unstable against one.", "The values with spin–orbit coupling rest on a further run, with no atom moved. All the others leave it out.", "The hull is built from a list of measured and predicted phases of these elements, in the same method. Most of those were relaxed by a learned potential and then loosely by DFT, which in a few left the potential's cell as it was.", "In our tests the cohesive energies of 22 transition metals missed by 0.4 eV per atom on average, and a compound carries its elements' errors in proportion.", "A label such as As1 counts that element's sites, in the structure's order.", "The formation energy is relative to ω-Ti (lower in r²SCAN than its usual form), bcc W and black As (not its usual form).", "Our list of phases has no other structure of this formula, so none was compared."], "caution": "Some of these results are doubtful; see the notes after them.", "structure": {"cell": {"a": 9.234, "b": 3.352, "c": 7.698, "beta": 119.62}, "sites": [["Ti", "2a", 0, 0, 0], ["W", "2a", 0.3124, 0, 0.3922], ["As", "2a", 0.0116, 0, 0.6632], ["As", "2a", 0.297, 0, 0.7222], ["As", "2a", 0.561, 0, 0.3009], ["As", "2a", 0.7552, 0, 0.0969]], "relaxed_in": "r²SCAN", "before_relaxation": {"source": "a guess, made by putting other elements into another crystal's structure, and relaxing or resizing it with learned potentials", "space_group": "Cm", "cell": {"a": 9.251, "b": 3.374, "c": 7.691, "beta": 119.73}, "sites": [["Ti", "2a", 0, 0, 0], ["W", "2a", 0.311, 0, 0.3921], ["As", "2a", 0.0112, 0, 0.6621], ["As", "2a", 0.2965, 0, 0.7219], ["As", "2a", 0.561, 0, 0.3002], ["As", "2a", 0.7559, 0, 0.1]]}}, "values": {"formation_energy_eV_per_atom": -0.431, "energy_above_hull_meV_per_atom": 0, "cohesive_energy_eV_per_atom": 4.45, "band_gap_eV": 0.0, "states_at_fermi_level_per_eV_per_atom": 0.05, "unenhanced_sommerfeld_coefficient_mJ_per_K2_per_mol_of_atoms": 0.13, "density_g_per_cm3": 8.52, "volume_Å3_per_atom": 17.26, "magnetic_order": "none", "formation_energy_with_spin_orbit_eV_per_atom": -0.421, "band_gap_with_spin_orbit_eV": 0.0, "states_at_fermi_level_with_spin_orbit_per_eV_per_atom": 0.04, "dimensions_of_bonding": 3, "is_polar": true, "nearest_neighbours_Å": {"As–As": 2.44, "W–As": 2.6, "Ti–As": 2.63}, "neighbours": {"Ti": "8 As at 2.63 to 2.71 Å, 1 W at 2.97 Å and 2 Ti at 3.35 Å", "W": "8 As at 2.60 to 2.71 Å, 1 Ti at 2.97 Å and 2 W at 3.35 Å", "As1": "3 As (1 at 2.44 and 2 at 2.80 Å), 2 W at 2.60 Å and 1 Ti at 2.65 Å", "As2": "3 As (1 at 2.44 and 2 at 2.80 Å), 1 W at 2.61 Å and 2 Ti at 2.63 Å", "As3": "3 W (2 at 2.66 and 1 at 2.71 Å), 2 Ti at 2.68 Å and 3 As (1 at 2.91 and 2 at 2.98 Å)", "As4": "2 W at 2.66 Å, 3 Ti (2 at 2.68 and 1 at 2.71 Å) and 3 As (1 at 2.91 and 2 at 2.98 Å)"}, "lowest_mixture_of_other_formulas": [{"formula": "W2As3", "space_group": "C2/m", "share_of_atoms": 0.417, "formation_energy_eV_per_atom": -0.098, "structure_is_from": "the Materials Project"}, {"formula": "TiAs", "space_group": "P6_3/mmc", "share_of_atoms": 0.333, "formation_energy_eV_per_atom": -1.06, "structure_is_from": "the Materials Project"}, {"formula": "As", "share_of_atoms": 0.25}], "energy_above_that_mixture_meV_per_atom": -37}, "notes_on_the_results": {"notes": ["The states at the Fermi level are averaged over about 0.1 eV. Its bands overlap so little that this average may be what gives it most of them, so they and the Sommerfeld coefficient are only rough.", "Through its 8 As, Ti shares faces with 2 Ti and 1 W, edges with 6 W, and corners with 4 Ti. Through its 8 As, W shares faces with 1 Ti and 2 W, edges with 6 Ti, and corners with 4 W.", "The relaxed crystal is itself among the listed phases, one built by analogy with a form of VWAs₄.", "No moments survive from a start with parallel spins.", "It has no gap, as the valence and conduction bands overlap, by at least 0.12 eV.", "With spin–orbit coupling it has no gap, as the valence and conduction bands overlap by at least 0.10 eV. Without it there is none, as they overlap by at least 0.12 eV. The two overlaps come from different k-points, so a change in them needn't all be the coupling's.", "Its bands, in r²SCAN, touch or overlap only slightly, and that functional can close a real gap."]}, "run_times": {"relaxation_and_ground_state": ["The learned potential PET-MAD, first guess at the structure, which DFT may not use (6 atoms): 11 s on 4 vCPUs (AMD EPYC).", "r²SCAN single point, 6 runs (6 atoms): from 6 s (108 k-points, light settings) to 35 s (810 k-points) on 4 vCPUs (AMD EPYC), summing to 1.7 min.", "r²SCAN relaxation (6 atoms, 200 k-points, 6 steps): 23 s on 4 vCPUs (AMD EPYC).", "r²SCAN single point with band energies, 2 runs (6 atoms, 240 k-points): 12 s (bands at 317 k-points) and 32 s (bands at 2,054 k-points) on 16 vCPUs (AMD EPYC).", "r²SCAN single point with band energies, 2 runs (6 atoms, 240 k-points): 12 s (bands at 30 k-points) and 18 s (bands at 74 k-points) on 4 vCPUs (AMD EPYC).", "r²SCAN single point with density of states (6 atoms, 225 k-points, 1,800-point k-mesh for the density of states): 17 s on 16 vCPUs (AMD EPYC).", "r²SCAN+SOC single point with density of states (6 atoms, 225 k-points, 1,800-point k-mesh for the density of states): 86 s on 16 vCPUs (AMD EPYC).", "r²SCAN+SOC single point with band energies (6 atoms, 225 k-points, bands at 13 k-points): 13 s on 16 vCPUs (AMD EPYC).", "Together these used 54 vCPU-minutes."]}}